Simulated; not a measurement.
{"formula": "InNbO4", "space_group": "Cmcm", "property": "spin–orbit splittings at the band edges", "method": {"name": "r²SCAN with spin–orbit coupling", "program": "dft", "known_error": "In our tests on 11 semiconductors with no atom heavier than tellurium, r²SCAN's split-off energies were typically 5% under the measured ones (in Carrier and Wei, arXiv:cond-mat/0403409), while its gaps are usually too narrow, and its spin splittings have had only one test against measurement (Sakano et al., arXiv:1205.3005)."}, "notes": ["The bands, and so the gap, were made self-consistent with spin–orbit coupling, with no atom moved.", "The crystal has an inversion, which with time reversal keeps every level twofold, so no band's spins are split.", "Coordinates of k are in the reciprocal axes of the conventional cell.", "The remaining notes are on the crystal's structure and ground state.", "In a wide-gap oxide of Ti, V, Nb, Ta, Mo or W, the gap in r²SCAN is typically 0 to 15% below the measured edge of absorption, by our tests."], "caution": "The crystal's structure or ground state is in some doubt; see the notes after the results.", "structure": {"cell": {"a": 6.006, "b": 8.875, "c": 6.652}, "sites": [["In", "4a", 0, 0, 0], ["Nb", "4c", 0, 0.3565, 0.25], ["O", "8f", 0, 0.2372, 0.0313], ["O", "8g", 0.2374, 0.978, 0.25]], "relaxed_in": "r²SCAN", "starting_structure": "a calculated one from the Alexandria database"}, "values": {"r²SCAN_gap_without_the_coupling_eV": 3.9, "r²SCAN_gap_with_the_coupling_eV": 3.9, "valence_top_at": "zone-boundary point k = (0, 1, 0)", "conduction_bottom_at": "Γ", "valence_spin_splitting_meV": 0, "valence_spin_splitting_coefficient_α_eV_Å": 0, "conduction_spin_splitting_meV": 0, "conduction_spin_splitting_coefficient_α_eV_Å": 0}, "ground_state": {"method": "r²SCAN", "program": "dft", "energy_above_hull_meV_per_atom": 137, "magnetic_order": "none"}, "notes_on_the_results": {"notes": ["Without the coupling, neither edge is a threefold level that lies clear of the other bands, so no split-off energy is given.", "The remaining notes are on the crystal's structure and ground state.", "The crystal lies 137 meV per atom above another structure of this formula, a measured one (COD 1524100) in space group P2/c."]}, "run_times": {"this_property": ["r²SCAN+SOC single point with band energies (12 atoms, 48 k-points, with a search for the band edges over many further k-points): 10 s on 16 vCPUs (AMD EPYC)."]}}